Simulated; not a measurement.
{"formula": "ZnAl10O16", "space_group": "R3m", "property": "electric field gradients and quadrupole couplings", "method": {"name": "r²SCAN", "program": "dft", "known_error": "In our tests on 74 crystals, 83 quadrupole couplings of various elements lay typically 10% from the measured ones, and within 25% four times in five, though small ones can be far off."}, "notes": ["The gradients are for atoms at rest. Vzz is the tensor's principal value of largest size. A coupling is the size of eQVzz/h, for the isotope's tabulated quadrupole moment Q (Stone, IAEA, INDC(NDS)-0833, 2021). A site's number counts its element's sites in the structure's order.", "The remaining notes are on the crystal's structure and ground state.", "The gap in r²SCAN is typically 20 to 30% too narrow, by our tests."], "structure": {"cell": {"a": 5.656, "c": 27.116}, "sites": [["Zn", "3a", 0, 0, 0.0002], ["Al", "3a", 0, 0, 0.1185], ["Al", "3a", 0, 0, 0.3118], ["Al", "3a", 0, 0, 0.5001], ["Al", "3a", 0, 0, 0.6213], ["Al", "9b", 0.1615, 0.8385, 0.8895], ["Al", "9b", 0.1686, 0.8314, 0.3968], ["O", "3a", 0, 0, 0.1874], ["O", "3a", 0, 0, 0.4344], ["O", "3a", 0, 0, 0.6878], ["O", "3a", 0, 0, 0.9273], ["O", "9b", 0.1542, 0.8458, 0.2676], ["O", "9b", 0.165, 0.835, 0.7629], ["O", "9b", 0.166, 0.834, 0.5237], ["O", "9b", 0.1875, 0.8125, 0.0217]], "relaxed_in": "r²SCAN", "starting_structure": "a calculated one from the Materials Project"}, "values": {"sites": {"Zn": {"Vzz_1e21_V_per_m2": 2.59, "asymmetry": 0.0, "isotope": "67Zn", "quadrupole_coupling_size_MHz": 7.63, "highest_NQR_line_MHz": 2.29}, "Al1": {"Vzz_1e21_V_per_m2": 1.41, "asymmetry": 0.0, "Vzz_axis": "along c (towards a neighbouring O)", "isotope": "27Al", "quadrupole_coupling_size_MHz": 5.01, "highest_NQR_line_MHz": 1.5}, "Al2": {"Vzz_1e21_V_per_m2": -0.32, "asymmetry": 0.0, "Vzz_axis": "along c", "isotope": "27Al", "quadrupole_coupling_size_MHz": 1.14, "highest_NQR_line_MHz": 0.343}, "Al3": {"Vzz_1e21_V_per_m2": -0.037, "asymmetry": 0.0, "Vzz_axis": "along c (towards a neighbouring O)", "isotope": "27Al", "quadrupole_coupling_size_MHz": 0.13, "highest_NQR_line_MHz": 0.039}, "Al4": {"Vzz_1e21_V_per_m2": 0.0}, "Al5": {"Vzz_1e21_V_per_m2": -0.98, "asymmetry": 0.72, "Vzz_axis": "at right angles to c", "isotope": "27Al", "quadrupole_coupling_size_MHz": 3.46, "highest_NQR_line_MHz": 0.96}, "Al6": {"Vzz_1e21_V_per_m2": 2.27, "asymmetry": 0.3, "Vzz_axis": "towards a neighbouring O", "isotope": "27Al", "quadrupole_coupling_size_MHz": 8.03, "highest_NQR_line_MHz": 2.37}, "O1": {"Vzz_1e21_V_per_m2": 2.38, "asymmetry": 0.0, "isotope": "17O", "quadrupole_coupling_size_MHz": 1.47, "highest_NQR_line_MHz": 0.441}, "O2": {"Vzz_1e21_V_per_m2": 1.67, "asymmetry": 0.0, "isotope": "17O", "quadrupole_coupling_size_MHz": 1.04, "highest_NQR_line_MHz": 0.311}, "O3": {"Vzz_1e21_V_per_m2": 3.73, "asymmetry": 0.0, "isotope": "17O", "quadrupole_coupling_size_MHz": 2.31, "highest_NQR_line_MHz": 0.693}, "O4": {"Vzz_1e21_V_per_m2": 2.25, "asymmetry": 0.0, "isotope": "17O", "quadrupole_coupling_size_MHz": 1.39, "highest_NQR_line_MHz": 0.417}, "O5": {"Vzz_1e21_V_per_m2": 3.98, "asymmetry": 0.2, "isotope": "17O", "quadrupole_coupling_size_MHz": 2.46, "highest_NQR_line_MHz": 0.734}, "O6": {"Vzz_1e21_V_per_m2": -6.2, "asymmetry": 0.45, "isotope": "17O", "quadrupole_coupling_size_MHz": 3.84, "highest_NQR_line_MHz": 1.11}, "O7": {"Vzz_1e21_V_per_m2": -5.55, "asymmetry": 0.25, "isotope": "17O", "quadrupole_coupling_size_MHz": 3.44, "highest_NQR_line_MHz": 1.02}, "O8": {"Vzz_1e21_V_per_m2": 2.65, "asymmetry": 0.26, "isotope": "17O", "quadrupole_coupling_size_MHz": 1.64, "highest_NQR_line_MHz": 0.486}}}, "ground_state": {"method": "r²SCAN", "program": "dft", "energy_above_hull_meV_per_atom": 29, "magnetic_order": "none"}, "notes_on_the_results": {"notes": ["By Löwdin's projections, Al1's p orbital along the axis of Vzz holds 0.41 electrons, and the two across it 0.38 each on average; Al5's p orbital along the axis of Vzz holds 0.42 electrons, and the two across it 0.41 each on average; Al6's p orbital along the axis of Vzz holds 0.40 electrons, and the two across it 0.42 each on average. These counts move charge from anions to cations, so they compare only between sites with like neighbours, and to about 0.03 electron. In our tests an imbalance of under 0.2 electron followed the gradient poorly.", "At Al4, Vzz is under 0.005 in size, and is counted as zero."]}, "run_times": {"this_property": ["r²SCAN single point with electric field gradients (27 atoms, 196 k-points): 7 s on 16 vCPUs (AMD EPYC).", "r²SCAN single point (27 atoms, 196 k-points): 12 s on 16 vCPUs (AMD EPYC).", "Together these used 5.1 vCPU-minutes."]}}